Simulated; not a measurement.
{"formula": "GaN", "crystal": "GaN", "space_group": "P6_3mc", "property": "how much a point defect lowers the lattice thermal conductivity", "of": {"defect": "Mo on Ga's site", "site": "2b (0.3333, 0.6667, 0)", "charge": 1, "unpaired_electrons": 2, "guest's_distance_from_that_site_in_r²SCAN_Å": 0.08, "masses_amu": {"Mo": 96.0, "Ga": 69.7}, "1e20_per_cm3_as_percent_of_the_atoms": 0.11}, "series": ["Defects on Ga's site in GaN, at a charge of +1, as scatterers of heat", "Mo on Ga's site in GaN, at each charge, as a scatterer of heat", "Mo on Ga's site in different crystals, at a charge of +1, as a scatterer of heat"], "method": {"programs": "VASP 6.6.1 for the forces, phono3py 4.13 for three-phonon scattering and the Boltzmann equation, FourPhonon 1.3 for four-phonon scattering, and our own scripts for the sum over the three lowest branches, isotope scattering (by Tamura's formula), relaxations, force constants and T-matrix", "steps": ["The defect's spin and starting structure were taken from a separate search of ours in VASP, among several structures.", "It was relaxed in r²SCAN in supercells of 72 and 192 sites, and from r²SCAN's structure in HSE06 and in PBEsol in 72, each at that method's own lattice constants, in a uniform background charge, with its spin held. Since one k-point can distort a defect in the small supercell, r²SCAN relaxed it there with 3 symmetric ones, and the force that one alone then leaves was taken out of the other two methods' relaxations. Its distances and stretching constants are given for the large supercell in r²SCAN, and for the small one in the other two. ", "In each of those, force constants were calculated for the guest and its first neighbours, and for any far-moved or spin-bearing atoms and their neighbours, by moves of ±0.02 Å, with symmetry used for equivalent atoms. In r²SCAN's small supercell that was done for the nearest 18 atoms, out to about the second neighbours, and every method takes the outer ones' part from there. HSE06 and PBEsol take the change from the small supercell to the large one from r²SCAN. Further out, to about 9 Å, the change in the force constants comes from the defect's strain and the pure crystal's third-order constants.", "Each phonon's rate of scattering is the T-matrix's, which holds to all orders for one defect in an endless crystal (after Mingo and others, 2010). It's averaged over the defect's orientations, multiplied by the concentration, and added to the phonon's other rates. A rate that is given for a frequency is a weighted mean over the phonons within about 12% of it, each scaled to it as the fourth power (or within about 20% and as the square, for the pure crystal's). So near a sharp resonance it can be far from the rate at that very frequency. Mass and bonds interfere, so their separate parts don't add up to the whole. A resonance here is a frequency at which one scattering channel's phase shift rises through an odd multiple of π/2, where that channel scatters as strongly as it can. It may be sharp or very broad, and is counted only if the shift goes on by at least 0.1π before it falls back. The shifts are found with the crystal's spectrum smoothed over about 0.2% of its highest frequency, so a resonance that needs a sharper feature of that spectrum, such as a flat band's edge, isn't counted. In 200 tests on coarser grids of frequencies and wavevectors, 96% gave the same result within 3%. In the others the lowest resonance moved by up to 60%, or was found on only one grid.", "The pure crystal was relaxed in each method, at 0 K and with no thermal expansion. HSE06's was relaxed in r²SCAN with the hybrid's change in the forces and stress added, as found in a supercell of 72 atoms.", "Its harmonic force constants come from moving each atom by ±0.02 Å, in r²SCAN in a supercell of 192 atoms. HSE06's and PBEsol's are those, plus the method's own difference from r²SCAN in 72 atoms. Each supercell has one k-point, away from Γ, and a cutoff of 420 eV. The dipoles' long-range part has VASP's Born charges in PBEsol, and the electronic permittivity in r²SCAN from our DFT code. It's multiplied by 1.05 in HSE06 and 0.91 in PBEsol, as fitted to their distant force constants.", "Its third- and fourth-order constants were fitted to the forces in small, randomly shaken supercells, in r²SCAN and in PBEsol. HSE06 has no fit of its own. It takes r²SCAN's, with the third order multiplied by 0.99, the ratio of the two methods' cubic forces in one shaken supercell.", "The conductivity is the lattice's alone, with three-phonon, four-phonon and natural isotope scattering, and is a mean over directions unless one is named. Relaxation times were summed over a mesh of 10,935 wavevectors, except in the three lowest branches, which our own script summed over 6,000 distinct ones that crowd towards Γ. There the three- and four-phonon rates are interpolated, with the three-phonon ones near Γ calculated on meshes two and four times as fine. For longer waves than were calculated, both are taken to fall as the square of the frequency. What the full solution of the Boltzmann equation adds to the relaxation times' result was taken from a mesh of 2,025 wavevectors, and the tunnelling between branches was added."], "known_error": "This method missed our pass mark against measurements at 300 K. For 11 impurities that give few free carriers, r²SCAN's added thermal resistivity is typically off by a factor of 1.6, either way, where the mark was 1.5. The worst three are off by 2.5 to 3, and the conductivity itself typically by 22%. Of 21 pairs of their samples that differ clearly, 15 are in the right order. A twelfth impurity gave no result. It's much worse for dopants that give free carriers. For five in Si, 3C-SiC and GaN, the measured added resistivity is typically four times r²SCAN's, and can be far more, probably because the carriers' own scattering is left out. So these values aren't those of a crystal with that many free carriers. The change in the force constants is cut off beyond the nearest atoms, in every method alike. Against r²SCAN's own forces for a frozen sound wave, on ten dopants, that put the bonds' part of the scattering off by about 10% in the middle of the acoustic band, and by a typical factor of 1.5 (2.7 at worst) at the lowest frequencies tested, either way. Against published calculations of 12 defects, r²SCAN's added resistivity is within 40% for nine. For three shallow dopants it's about two to four times smaller than theirs, which we haven't explained."}, "results": {"r²SCAN": {"mean_conductivity_at_300_K_without_free_carriers_W_per_m_K": {"pure": 236, "1e17 per cm³": 236, "1e18 per cm³": 234, "1e19 per cm³": 214, "1e20 per cm³": 139, "1e21 per cm³": 55.3}, "defects_per_cm3_that_lower_it_by": {"a tenth": 1.1e+19, "half": 1.6e+20}, "with_1e20_defects_per_cm3": {"fall_at_300_K_percent": 41, "added_thermal_resistivity_at_300_K_m_K_per_kW": 3.0, "conductivity_at_300_K_with_part_of_the_scattering_W_per_m_K": {"the change of mass alone": 198, "the change of the bonds alone": 160}, "other_conductivities_W_per_m_K": {"across c, at 300 K": {"pure": 234, "with_defects": 142}, "along c, at 300 K": {"pure": 241, "with_defects": 133}, "at 200 K": {"pure": 388, "with_defects": 200}, "at 400 K": {"pure": 169, "with_defects": 108}, "at 600 K": {"pure": 106, "with_defects": 76.2}, "with boundaries that limit free paths to 20 nm, at 300 K": {"pure": 21.3, "with_defects": 17.6}, "with boundaries that limit free paths to 100 nm, at 300 K": {"pure": 61.5, "with_defects": 41.1}, "with boundaries that limit free paths to 1000 nm, at 300 K": {"pure": 147, "with_defects": 82.0}}, "below_which_half_of_the_heat_is_carried_by_relaxation_times_at_300_K": {"frequency_THz": {"pure": 3.5}, "free_path_nm": {"pure": 350}}, "mean_scattering_rates_of_phonons_at_300_K_per_ns": {"1 THz": {"by_the_defects": 0.064, "by_their_mass_alone": 0.0066, "by_their_bonds_alone": 0.055, "in_the_pure_crystal": 1.3}, "1.5 THz": {"by_the_defects": 0.38, "by_their_mass_alone": 0.036, "by_their_bonds_alone": 0.3, "in_the_pure_crystal": 2.2}, "2 THz": {"by_the_defects": 1.6, "by_their_mass_alone": 0.13, "by_their_bonds_alone": 1.1, "in_the_pure_crystal": 3.9}, "3 THz": {"by_the_defects": 44, "by_their_mass_alone": 1.0, "by_their_bonds_alone": 13, "in_the_pure_crystal": 12}, "4 THz": {"by_the_defects": 69, "by_their_mass_alone": 8.1, "by_their_bonds_alone": 47, "in_the_pure_crystal": 30}, "6 THz": {"by_the_defects": 30, "by_their_mass_alone": 11, "by_their_bonds_alone": 23, "in_the_pure_crystal": 27}}}, "lowest_resonance": {"frequency_THz": 3.3}, "the_guest's_neighbours": [{"to": "3 N", "distance_Å": 1.98, "stretching_constant_eV_per_Å2": 12.0}, {"to": "1 N", "distance_Å": 2.02, "stretching_constant_eV_per_Å2": 10.3}], "Ga's_neighbours_in_the_pure_crystal": [{"to": "4 N", "distance_Å": 1.95, "stretching_constant_eV_per_Å2": 8.2}], "principal_stiffnesses_against_moving_that_atom_alone_eV_per_Å2": {"Mo": [18.6, 23.8, 23.8], "Ga in the pure crystal": [18.7, 19.2, 19.2]}}, "HSE06": {"mean_conductivity_at_300_K_without_free_carriers_W_per_m_K": {"pure": 234, "1e17 per cm³": 234, "1e18 per cm³": 232, "1e19 per cm³": 213, "1e20 per cm³": 140, "1e21 per cm³": 57.4}, "defects_per_cm3_that_lower_it_by": {"a tenth": 1.1e+19, "half": 1.7e+20}, "with_1e20_defects_per_cm3": {"fall_at_300_K_percent": 40, "added_thermal_resistivity_at_300_K_m_K_per_kW": 2.9, "conductivity_at_300_K_with_part_of_the_scattering_W_per_m_K": {"the change of mass alone": 198, "the change of the bonds alone": 160}, "other_conductivities_W_per_m_K": {"across c, at 300 K": {"pure": 235, "with_defects": 144}, "along c, at 300 K": {"pure": 234, "with_defects": 132}, "at 200 K": {"pure": 390, "with_defects": 204}, "at 400 K": {"pure": 167, "with_defects": 109}, "at 600 K": {"pure": 104, "with_defects": 75.8}, "with boundaries that limit free paths to 20 nm, at 300 K": {"pure": 21.5, "with_defects": 17.7}, "with boundaries that limit free paths to 100 nm, at 300 K": {"pure": 60.9, "with_defects": 41.0}, "with boundaries that limit free paths to 1000 nm, at 300 K": {"pure": 144, "with_defects": 81.0}}, "below_which_half_of_the_heat_is_carried_by_relaxation_times_at_300_K": {"frequency_THz": {"pure": 3.4}, "free_path_nm": {"pure": 370}}, "mean_scattering_rates_of_phonons_at_300_K_per_ns": {"1 THz": {"by_the_defects": 0.066, "by_their_mass_alone": 0.0063, "by_their_bonds_alone": 0.056, "in_the_pure_crystal": 1.2}, "1.5 THz": {"by_the_defects": 0.39, "by_their_mass_alone": 0.035, "by_their_bonds_alone": 0.31, "in_the_pure_crystal": 2.1}, "2 THz": {"by_the_defects": 1.7, "by_their_mass_alone": 0.12, "by_their_bonds_alone": 1.1, "in_the_pure_crystal": 3.9}, "3 THz": {"by_the_defects": 47, "by_their_mass_alone": 0.94, "by_their_bonds_alone": 13, "in_the_pure_crystal": 12}, "4 THz": {"by_the_defects": 74, "by_their_mass_alone": 7.3, "by_their_bonds_alone": 50, "in_the_pure_crystal": 30}, "6 THz": {"by_the_defects": 31, "by_their_mass_alone": 11, "by_their_bonds_alone": 24, "in_the_pure_crystal": 29}}}, "lowest_resonance": {"frequency_THz": 3.3}, "the_guest's_neighbours": [{"to": "3 N", "distance_Å": 1.97, "stretching_constant_eV_per_Å2": 12.1}, {"to": "1 N", "distance_Å": 2.02, "stretching_constant_eV_per_Å2": 10.2}], "Ga's_neighbours_in_the_pure_crystal": [{"to": "3 N", "distance_Å": 1.94, "stretching_constant_eV_per_Å2": 8.1}, {"to": "1 N", "distance_Å": 1.95, "stretching_constant_eV_per_Å2": 7.6}], "principal_stiffnesses_against_moving_that_atom_alone_eV_per_Å2": {"Mo": [18.9, 24.2, 24.2], "Ga in the pure crystal": [18.4, 19.4, 19.4]}}, "PBEsol": {"mean_conductivity_at_300_K_without_free_carriers_W_per_m_K": {"pure": 221, "1e17 per cm³": 221, "1e18 per cm³": 218, "1e19 per cm³": 199, "1e20 per cm³": 127, "1e21 per cm³": 50.2}, "defects_per_cm3_that_lower_it_by": {"a tenth": 9.9e+18, "half": 1.5e+20}, "with_1e20_defects_per_cm3": {"fall_at_300_K_percent": 43, "added_thermal_resistivity_at_300_K_m_K_per_kW": 3.4, "conductivity_at_300_K_with_part_of_the_scattering_W_per_m_K": {"the change of mass alone": 187, "the change of the bonds alone": 145}, "other_conductivities_W_per_m_K": {"across c, at 300 K": {"pure": 220, "with_defects": 130}, "along c, at 300 K": {"pure": 223, "with_defects": 121}, "at 200 K": {"pure": 367, "with_defects": 183}, "at 400 K": {"pure": 157, "with_defects": 99.0}, "at 600 K": {"pure": 97.0, "with_defects": 69.2}, "with boundaries that limit free paths to 20 nm, at 300 K": {"pure": 20.6, "with_defects": 16.8}, "with boundaries that limit free paths to 100 nm, at 300 K": {"pure": 58.6, "with_defects": 38.3}, "with boundaries that limit free paths to 1000 nm, at 300 K": {"pure": 138, "with_defects": 74.7}}, "below_which_half_of_the_heat_is_carried_by_relaxation_times_at_300_K": {"frequency_THz": {"pure": 3.4}, "free_path_nm": {"pure": 350}}, "mean_scattering_rates_of_phonons_at_300_K_per_ns": {"1 THz": {"by_the_defects": 0.083, "by_their_mass_alone": 0.0072, "by_their_bonds_alone": 0.071, "in_the_pure_crystal": 1.3}, "1.5 THz": {"by_the_defects": 0.5, "by_their_mass_alone": 0.039, "by_their_bonds_alone": 0.39, "in_the_pure_crystal": 2.4}, "2 THz": {"by_the_defects": 2.3, "by_their_mass_alone": 0.14, "by_their_bonds_alone": 1.5, "in_the_pure_crystal": 4.1}, "3 THz": {"by_the_defects": 70, "by_their_mass_alone": 1.2, "by_their_bonds_alone": 25, "in_the_pure_crystal": 13}, "4 THz": {"by_the_defects": 64, "by_their_mass_alone": 9.8, "by_their_bonds_alone": 49, "in_the_pure_crystal": 33}, "6 THz": {"by_the_defects": 32, "by_their_mass_alone": 9.9, "by_their_bonds_alone": 25, "in_the_pure_crystal": 29}}}, "lowest_resonance": {"frequency_THz": 3.0}, "the_guest's_neighbours": [{"to": "3 N", "distance_Å": 1.97, "stretching_constant_eV_per_Å2": 11.9}, {"to": "1 N", "distance_Å": 2.01, "stretching_constant_eV_per_Å2": 10.2}], "Ga's_neighbours_in_the_pure_crystal": [{"to": "4 N", "distance_Å": 1.95, "stretching_constant_eV_per_Å2": 7.9}], "principal_stiffnesses_against_moving_that_atom_alone_eV_per_Å2": {"Mo": [17.8, 23.0, 23.0], "Ga in the pure crystal": [17.7, 18.4, 18.4]}}}, "agreement": "At 300 K, 1e20 of these defects per cm³ lower the mean conductivity by 41% in r²SCAN, 40% in HSE06 and 43% in PBEsol. So the methods agree closely on the added resistivity, whose largest value is 1.17 times the smallest. Beside that of the Ga that it replaces, the guest's mean stiffness is 16% higher in r²SCAN, 18% higher in HSE06 and 17% higher in PBEsol. In every method the change of the bonds alone scatters more than that of mass. The lowest resonance is at 3.3 THz in r²SCAN, 3.3 THz in HSE06 and 3.0 THz in PBEsol.", "structure": {"host": {"cell_in_Å": {"r²SCAN": {"a": 3.189, "c": 5.193}, "HSE06": {"a": 3.184, "c": 5.18}, "PBEsol": {"a": 3.181, "c": 5.182}}, "sites_in_r²SCAN": [["Ga", "2b", 0.3333, 0.6667, 0.0], ["N", "2b", 0.3333, 0.6667, 0.3768]], "starting_structure": "a calculated one from the Materials Project"}, "the_guest's_place_in_r²SCAN_as_fractions_of_the_cell": [0.332, 0.666, 0.985], "nearby_atoms_in_r²SCAN_in_Å_from_the_guest_with_x_along_a_and_y_in_the_plane_of_a_and_b": [["Mo", 0.0, 0.0, 0.0], ["N", 1.65, -0.94, -0.58], ["N", 0.01, 1.9, -0.58], ["N", -1.64, -0.95, -0.58], ["N", 0.0, 0.0, 2.02], ["N", 0.0, 0.0, -3.12], ["Ga", 1.62, -0.93, -2.56], ["Ga", -1.62, -0.94, -2.56], ["Ga", 0.0, 1.88, -2.56], ["Ga", -1.62, 2.8, 0.09], ["Ga", 1.61, -2.81, 0.09], ["Ga", 3.24, 0.01, 0.09], ["Ga", 1.63, 2.8, 0.09], ["Ga", -3.24, 0.01, 0.09], ["Ga", -1.61, -2.81, 0.09], ["Ga", 1.62, -0.93, 2.69], ["Ga", 0.0, 1.87, 2.69], ["Ga", -1.61, -0.93, 2.69]]}, "notes": {"on all the methods": ["These values are for this defect alone, spread at random, with no clusters or precipitates. The higher concentrations may be far more than the crystal can dissolve.", "A charged defect comes with free carriers or with other defects that balance its charge, and their own scattering is left out, as is any heat that carriers conduct. For a shallow dopant, the free carriers can scatter more than the dopant does.", "The charge's pull on the ions is included only within the supercell. In 16 tests in r²SCAN, carrying it on to 11 Å by Coulomb's law typically raised the added resistivity by about 10% (from −4 to +21%), so it's probably a little low here, unless other charges screen that pull. The rates at the lowest frequencies typically rose by half, and at most nearly threefold, while some others fell. In 56 more tests it moved the lowest resonance by over 10% in about a tenth, and at most by a factor of two.", "Scattering by the defect's spin, or by its hopping between equivalent distortions, is left out.", "Spin–orbit coupling is left out.", "In r²SCAN, the added resistivity at 1e20 per cm³ changes by 1.5% without the finest mesh of wavevectors, by relaxation times, and by 3.4% if the second neighbours' own force constants come from the strain alone.", "In the small supercell, one k-point leaves a force of up to 0.12 eV/Å in r²SCAN on the structure that was relaxed with several. So the defect feels its periodic images strongly there, and the other methods' differences from r²SCAN are less sure.", "The pure crystal's own force constants and scattering rates were calculated once beforehand, in 599 core-hours, which the runs below leave out.", "VASP prints its BRMIX warning once in a charged cell's first, rough run, since that starts from neutral atoms' density. That one is harmless."]}, "run_times": ["r²SCAN relaxation in VASP, 3 runs (72 to 192 atoms): 558 to 5,601 s each on 32 vCPUs (AMD EPYC).", "r²SCAN relaxation in VASP (72 atoms): 343 s on 16 vCPUs (AMD EPYC).", "r²SCAN force constants in VASP, 7 runs (72 atoms): 1,026 to 1,877 s each on 16 vCPUs (AMD EPYC, Intel Xeon).", "the change in the force constants, and the supercell's stability, 4 runs: 1 to 2 s each on 4 vCPUs (AMD EPYC).", "r²SCAN force constants in VASP, 3 runs (192 atoms): 5,324 to 9,014 s each on 32 vCPUs (AMD EPYC, Intel Xeon).", "the T-matrix, and the Boltzmann equation in phono3py, 3 runs: 225 to 226 s each on 16 vCPUs (AMD EPYC, Intel Xeon).", "the scattering's phase shifts, for any resonances, 3 runs: 55 to 84 s each on 16 vCPUs (AMD EPYC, Intel Xeon).", "HSE06 relaxation in VASP (72 atoms): 1,759 s on 32 vCPUs (AMD EPYC).", "HSE06 single point, with the orbitals' phases, in VASP (72 atoms): 812 s on 32 vCPUs (Intel Xeon).", "HSE06 force constants in VASP, 3 runs (72 atoms): 2,957 to 3,949 s each on 32 vCPUs (AMD EPYC, Intel Xeon).", "PBEsol relaxation in VASP (72 atoms): 555 s on 16 vCPUs (AMD EPYC).", "PBEsol force constants in VASP (72 atoms): 2,208 s on 16 vCPUs (AMD EPYC)."]}